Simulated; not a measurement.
{"title": "A matched pair for the selective deposition of HfO₂: Hf(MeCp)₂Me(OMe), with hexyne as the inhibitor, on W(110) and on Si₃N₄", "precursor": "Hf(MeCp)₂Me(OMe) [methoxo(methyl)bis(methylcyclopentadienyl)hafnium]", "inhibitor": "hexyne [3-hexyne]", "co-reactant": "H₂O [water]", "series": ["Selective deposition: each precursor, after hexyne [3-hexyne], on two surfaces. The first is bare W(110), and the second is amorphous Si₃N₄ with 4.3 NH₂ and 4.3 NH per nm²", "Selective deposition: Hf(MeCp)₂Me(OMe) [methoxo(methyl)bis(methylcyclopentadienyl)hafnium], after each inhibitor, on two surfaces. The first is bare W(110), and the second is amorphous Si₃N₄ with 4.3 NH₂ and 4.3 NH per nm²"], "method": "Plane-wave PAW DFT, on periodic slabs. Learned potentials quenched any glass and proposed the poses and paths, and r²SCAN+rVV10 refined the lowest, so it gives the structures, bond lengths and charges. The other functionals' energies are single points on those structures, with hybrids only where the slab has a gap. A lower pose or path may exist, and only a few sorts of first reaction were searched. On a layer those were up to three sorts at what is left of the surface, and one attack on the inhibitor.", "known_errors": "Such calculations failed our test of whether they predict a measured selectivity. A kinetic rule, which we fixed beforehand, turned their energies into a call of growth on one surface, on the other, or with no selectivity. It was right for 22 of 50 published cases (44%), where always saying “no selectivity” is right for 25. Of the 25 selective cases it got 6 and had 3 backwards, and it called 9 of the other 25 selective. Where all the functionals agreed it was right for 19 of 38. On 24 further cases it got 11, as does that same guess. This tests the slabs, the energies and that rule together, and says nothing of any one energy's accuracy. The simpler comparisons of rates that are given here weren't tested themselves, and neither they nor the methods' agreement should be read as a forecast of whether or where a film grows. Each surface is one small, ideal patch, which is taken to stay as it is. A rate is that of the most reactive site that was found, however scarce, so a face with few such sites can seem as reactive as one with many. Steps, grain boundaries, dirt, later reactions, the precursor's decomposition in the gas and the growth of nuclei are left out, so a ratio of first steps' rates isn't a film's selectivity. This method's transition states missed our check against measurements: r²SCAN+rVV10 put 18 of 19, mostly of small molecules on silicon and metals, lower against the gas than experiments do, and was off by 0.38 eV on average (76% of their mean size, or 3.7 decades in a rate at 250 °C), and rev-vdW-DF2 by 0.30 eV (59%). A second check judged r²SCAN+rVV10's mean errors by pass marks that we fixed beforehand. Its measurements are mostly of small molecules, and its desorptions mostly of weakly bound ones, near 200 K. The 55 free-energy barriers to desorption from metals were 22% off, mostly too high, which passes, but is no better than guessing one value for all (rev-vdW-DF2 was 30% off, mostly too low, and misses). Without Au and Ag r²SCAN+rVV10's error is 32%, which would miss. The 31 on bare oxides and graphite were 18% off, which passes (rev-vdW-DF2 was 29% off, and misses). The 20 prefactors of desorption were 1.5 decades off, mostly too high, which only just passes, but is no better than guessing one value for all. The 16 free-energy barriers to a first reaction on metals were 26% off, mostly too low, which misses (rev-vdW-DF2 was 26% off, mostly too low, and misses). The 14 free-energy barriers to a layer's decomposition on metals were 51% off, mostly too high, which misses, and is no better than guessing one value for all (rev-vdW-DF2 was 50% off, and misses). The worst was four times too high, in a perfect layer that left its fragments no free site, and 3 more layers gave no value. The 10 chances that a precursor reacts at a collision were 4.2 decades off, too high in 8, which misses, and is no better than guessing one value for all (rev-vdW-DF2 was 4.0 decades off, too high in 8, and misses). About half of those references are our estimates from the dose that saturates a face, whereas the calculation is for its best site. The 12 chances that H₂ or CH₄ reacts at a collision with a metal were 1.6 decades off, too high in 12, which passes (rev-vdW-DF2 was 1.0 decades off, too high in 10, and passes). The 43 full layers' densities were 27% off, which misses. On metals the outcome was right for 42 of 43 molecules that react on heating, and 18 of 27 that leave whole, which misses. Another 5 of its slowest cases hadn't ended. No rate was checked for a precursor of Mo, Ru or Hf, on a native oxide, or for any precursor on a layer. The Si₃N₄ slab isn't in its lowest form. The values here count from the slab as it was prepared, unless they say otherwise.", "definitions": "Energies are electronic ones, in eV, with no zero-point term. A binding energy, a top and a reaction energy count from the surface and the molecule apart, and are negative where they lie lower. A reaction's top is its highest saddle, or what stands in for one, and its products may lie higher still. Its barrier is that top above the whole molecule's bound state, as it's given. No barrier was searched between that state and the gas or a path's start, so the desorption barrier is taken as the binding's size. A reaction's values are those of the site where its path was followed, and its product may lie lower at another. A table of the fastest reaction's rates takes each method's own fastest at each temperature. But on a layer each reaction's way in from the gas was followed too, and gives the top where it's the harder step. A layer's loss counts from the intact layer, with any co-reactant apart. It's that of one of the better-held molecules, so a weaker one may go sooner, and the last ones later. A method that has no value for it is given r²SCAN+rVV10's in the fates. Those and the uptakes are a freshly dosed layer's, before any co-reactant. A star marks what is bound to the surface, and ·H a molecule or ligand that has taken up a hydrogen.", "rates": {"about": "Rates are by transition-state theory, from each named method's energies on r²SCAN+rVV10's structures, with a value for each temperature. The spread is the range of the methods' logarithms. rev-vdW-DF2 and optB88-vdW are close kin, so their agreement shows little. Gases are ideal, with their translation, rigid rotation, symmetry number and spin. Calculated vibrations are r²SCAN+rVV10's harmonic ones, of the whole molecule and of the surface's light atoms that it engages. A small imaginary one counts as real, and any under 50 cm⁻¹ is raised to that. Estimated vibrations come from a rule of ours, which turns a gas's rigid motions into soft vibrations and is fitted to calculated ones, so their prefactors are only typical ones. On 919 calculated states, most of them outside that fit, it misses the free energy's thermal part by 12% on average (about 13-fold in a rate at 280 °C), and by far more with bulky ligands, so it's shifted to match a like calculated state where there is one. For a bulky precursor that is bonded or reacting on an insulator's layer, that shift instead comes from fits of ours to how tightly its structure is held, made on about 4,000 calculated states. With each face left out in turn, they miss those states' thermal part by 5% on average (about threefold in a rate at 250 °C). They're less sure in the most crowded states, and at a top that is no saddle. On a conductor's layer the same fits are used, and are less sure, since they were made on insulators. They're corrected there by half of their mean miss on the clean face, for that precursor or else for others. Every site is taken to cover 0.2 nm², to match the calculated one, to ignore its neighbours and to trap each molecule that strikes it while it's empty. Desorption follows from that by detailed balance. “At once” marks a constant over kT/h, about 10¹³ s⁻¹, where this theory fails and no spread is given. A reaction's rate is how fast an unreacted site is converted for good, if that were its only reaction. A product can fall back until its by-product leaves, or until a further step uses it up, which is assumed to take a second. Only the time that a site spends unreacted is counted, so a rate can exceed that step's. A layer's group that leaves as a molecule counts as lost only once it's in the gas. An H atom that splits off an arriving molecule on a metal is assumed not to return. The rate includes the wait for a molecule, so it can't exceed the collisions, and methods that all reach that limit may still differ on the barrier. Tunnelling, other conformers and a weakly bound molecule's free gliding are left out, so the spread isn't the whole error. These are single steps on an ideal face, and not rates of growth.", "celsius": [150, 250, 350], "pressures_Pa": {"precursor": 10, "inhibitor": 100, "co-reactant": 100}}, "surfaces": {"W(110)": {"is": "bare W(110)", "work_function_eV": {"r²SCAN+rVV10": 4.99}}, "Si₃N₄": {"is": "amorphous Si₃N₄ with 4.3 NH₂ and 4.3 NH per nm²", "note": "This is one patch of 1.2 nm² of one glass, whose sites differ from each other and from other patches'. Its top has tetrahedra that share an edge, which may be unusually reactive.", "slab's_band_edges_from_the_vacuum_eV": {"r²SCAN+rVV10": {"highest_filled": -4.53, "lowest_empty": -0.76}, "HSE06-D3(BJ)": {"highest_filled": -5.15, "lowest_empty": -0.75}}}}, "precursor_on_the_clean_surfaces": {"Si₃N₄": {"cell": "1.16 nm², 105 atoms before the gas, 1×1 k-points and 540 eV", "whole_molecule": {"held_by": "1 hydrogen bond between its O and the face's H", "shortest_distances_Å": {"its O to the face's H": 2.02}, "bader_charge_of_the_bound_molecule_e": 0.0, "binding_energy_eV": {"r²SCAN+rVV10": -1.04, "rev-vdW-DF2": -0.92, "optB88-vdW": -1.24, "HSE06-D3(BJ)": -1.2, "ωB97M-V": -1.17, "spread": "0.32 eV (31%)"}, "vibrations": "calculated", "desorption": {"log10_prefactor_per_second_at_250_C": 19.7, "log10_rate_constant_per_second": {"r²SCAN+rVV10": [8.5, 10.7, 12.1], "rev-vdW-DF2": [10.1, 11.9, "at once"], "optB88-vdW": [6.3, 8.8, 10.6], "HSE06-D3(BJ)": [6.7, 9.2, 10.9], "ωB97M-V": [7.0, 9.5, 11.1], "spread": [3.8, 3.1, null]}}}, "fastest_reaction_by_r²SCAN+rVV10_at_250_C": {"equation": "N–H* + Hf(MeCp)₂Me(OMe) → N–Hf(MeCp)₂Me* + MeOH", "sort": "exchange of its OMe with the face's N–H", "lengths_at_its_top_Å": {"N–H, parting": 1.39, "H–O, forming": 1.12, "Hf–N, forming": 2.31}, "reaction_energy_with_the_by_product_in_the_gas_eV": {"r²SCAN+rVV10": -0.12, "rev-vdW-DF2": -0.03, "optB88-vdW": -0.28, "HSE06-D3(BJ)": -0.44, "ωB97M-V": -0.35, "spread": "0.41 eV (342%)"}, "desorption_barrier_of_the_by_product_eV": {"r²SCAN+rVV10": 0.32, "rev-vdW-DF2": 0.24, "optB88-vdW": 0.33, "HSE06-D3(BJ)": 0.27, "ωB97M-V": 0.28, "spread": "0.09 eV (28%)"}, "vibrations": "calculated", "log10_prefactor_per_second_at_250_C": 10.8}, "other_reactions": [{"equation": "N–H* + Hf(MeCp)₂Me(OMe) → N–Hf(MeCp)₂(OMe)* + CH₄", "r²SCAN+rVV10": {"reaction_energy_with_the_by_product_in_the_gas_eV": -1.95}}]}}, "inhibitor_on_the_clean_surfaces": {"W(110)": {"cell": "1.13 nm², 64 atoms before the gas, 3×3 k-points and 510 eV", "whole_molecule": {"held_by": "6 bonds between its C and the face's W", "shortest_distances_Å": {"its C to the face's W": 2.14}, "its_most_stretched_bond": "C–C, by 18%", "bader_charge_of_the_bound_molecule_e": -1.23, "binding_energy_eV": {"r²SCAN+rVV10": -5.03, "rev-vdW-DF2": -4.49, "optB88-vdW": -4.3, "spread": "0.73 eV (15%)"}, "vibrations": "calculated", "desorption": {"log10_prefactor_per_second_at_250_C": 19.1, "log10_rate_constant_per_second": {"r²SCAN+rVV10": [-40.7, -29.2, -21.5], "rev-vdW-DF2": [-34.2, -24.0, -17.1], "optB88-vdW": [-31.9, -22.2, -15.6], "spread": [8.8, 7.0, 5.9]}}}, "fastest_reaction_by_r²SCAN+rVV10_at_250_C": {"equation": "hexyne → C₆H₉* + H*, by C–H scission", "doubts": ["Some of these results are doubtful; see the notes after them."], "sort": "scission of one of its C–H bonds", "lengths_at_its_top_Å": {"C–H, parting": 1.64}, "bader_charge_of_the_gas's_atoms_at_its_end_e": -1.89, "barrier_eV": {"r²SCAN+rVV10": 0.53, "rev-vdW-DF2": 0.49, "optB88-vdW": 0.55, "spread": "0.06 eV (11%)"}, "top_eV": {"r²SCAN+rVV10": -4.5, "optB88-vdW": -3.75}, "reaction_energy_eV": {"r²SCAN+rVV10": -5.15, "rev-vdW-DF2": -4.57, "optB88-vdW": -4.35, "spread": "0.80 eV (16%)"}, "vibrations": "calculated", "log10_prefactor_per_second_at_250_C": 13.4, "notes_on_the_results": {"doubts": ["By r²SCAN+rVV10 at 250 °C its H could return within a second, so its rate holds only if that H is carried off.", "Its reaction energy is that of a lower form of the product, to which no way was calculated."]}}, "log10_rate_of_the_fastest_reaction_per_site_per_second": {"r²SCAN+rVV10": [5.5, 5.4, 5.4], "rev-vdW-DF2": [5.5, 5.4, 5.4], "optB88-vdW": [5.5, 5.4, 5.4], "spread": [0.0, 0.0, 0.0]}}, "Si₃N₄": {"cell": "1.16 nm², 105 atoms before the gas, 1×1 k-points and 510 eV", "whole_molecule": {"held_by": "no bond or hydrogen bond, going by distances", "shortest_distances_Å": {"its C to the face's H": 2.4}, "bader_charge_of_the_bound_molecule_e": 0.0, "binding_energy_eV": {"r²SCAN+rVV10": -0.74, "rev-vdW-DF2": -0.69, "optB88-vdW": -0.89, "HSE06-D3(BJ)": -0.83, "ωB97M-V": -0.82, "spread": "0.20 eV (27%)"}, "vibrations": "calculated", "desorption": {"log10_prefactor_per_second_at_250_C": 16.9, "log10_rate_constant_per_second": {"r²SCAN+rVV10": [9.3, 10.7, 11.7], "rev-vdW-DF2": [9.9, 11.2, 12.1], "optB88-vdW": [7.5, 9.3, 10.5], "HSE06-D3(BJ)": [8.3, 9.9, 11.0], "ωB97M-V": [8.4, 10.0, 11.1], "spread": [2.4, 1.9, 1.6]}}}, "fastest_reaction_by_r²SCAN+rVV10_at_250_C": {"equation": "N–H* + hexyne → N–(hexyne·H)*", "doubts": ["Some of these results are doubtful; see the notes after them."], "sort": "addition of the face's N–H across its C≡C bond", "lengths_at_its_top_Å": {"N–H, parting": 1.05, "H–C, forming": 1.93, "C–N, forming": 1.87}, "bader_charge_of_the_gas's_atoms_at_its_end_e": 0.39, "barrier_eV": {"r²SCAN+rVV10": 1.89, "rev-vdW-DF2": 1.79, "optB88-vdW": 1.88, "HSE06-D3(BJ)": 1.98, "ωB97M-V": 2.16, "spread": "0.37 eV (20%)"}, "top_eV": {"r²SCAN+rVV10": 1.15, "rev-vdW-DF2": 1.1, "optB88-vdW": 0.99, "HSE06-D3(BJ)": 1.15, "ωB97M-V": 1.34, "spread": "0.35 eV (30%)"}, "reaction_energy_eV": {"r²SCAN+rVV10": -1.73, "rev-vdW-DF2": -1.67, "optB88-vdW": -1.76, "HSE06-D3(BJ)": -1.84, "ωB97M-V": -1.67, "spread": "0.17 eV (10%)"}, "vibrations": "calculated", "log10_prefactor_per_second_at_250_C": 11.1, "notes_on_the_results": {"doubts": ["Its reaction energy is that of a lower form of the product, to which no way was calculated."]}}, "log10_rate_of_the_fastest_reaction_per_site_per_second": {"r²SCAN+rVV10": [-15.0, -12.3, -10.4], "rev-vdW-DF2": [-14.4, -11.8, -10.0], "optB88-vdW": [-13.1, -10.7, -9.0], "HSE06-D3(BJ)": [-15.0, -12.3, -10.4], "ωB97M-V": [-17.3, -14.0, -11.8], "spread": [4.2, 3.3, 2.8]}, "other_reactions": [{"equation": "hexyne → C₆H₁₀*, with new covalent bonds", "doubts": ["Some of these results are doubtful; see the notes after them."], "r²SCAN+rVV10": {"reaction_energy_eV": -1.77}, "notes_on_the_results": {"doubts": ["Bonds changed as its surface was relaxed, so that may differ from its description.", "Its reaction energy is that of a lower form of the product, to which no way was calculated."]}}]}}, "inhibitor_layers": {"W(110)": {"form": "a layer of C₆H₉ from hexyne, held by C–W bonds (hexyne → C₆H₉* + ½ H₂)", "molecules_in_the_cell": 5, "molecules_per_nm2": 3.4, "height_Å": 4.8, "bonds_to_the_face": {"C–W": {"for_each_molecule": 7.0, "mean_Å": 2.26}}, "share_of_the_face_hidden_from_above": 0.96, "widest_opening_from_above_Å": 1.0, "widest_opening_with_one_missing_Å": 3.5, "energy_of_adding_the_first_eV": {"r²SCAN+rVV10": -4.07, "rev-vdW-DF2": -3.72, "optB88-vdW": -3.58, "spread": "0.49 eV (12%)"}, "loss_by_H₂O": {"equation": "C₆H₉* + H₂O → hexyne + OH*", "doubts": ["Some of these results are doubtful; see the notes after them."], "top_eV": {"rev-vdW-DF2": -0.11, "optB88-vdW": -0.09}, "note": "In r²SCAN+rVV10 its top is crossed far faster than this, and the rate is set by the escape of what leaves.", "reaction_energy_with_the_by_product_adsorbed_eV": {"rev-vdW-DF2": -1.01, "optB88-vdW": -1.09}, "reaction_energy_with_the_by_product_in_the_gas_eV": {"r²SCAN+rVV10": 2.38, "rev-vdW-DF2": 2.11, "optB88-vdW": 1.95, "spread": "0.43 eV (18%)"}, "vibrations": "calculated", "log10_rate_per_molecule_per_second": {"rev-vdW-DF2": [-16.5, -11.5, -8.2], "optB88-vdW": [-15.2, -10.1, -7.0]}, "notes_on_the_results": {"doubts": ["The layer is crowded, in that its weakest molecule gains 1.1 eV less than a lone one in r²SCAN+rVV10. Any one molecule's loss can relieve that, so a fast loss may only thin the layer."]}}}, "Si₃N₄": {"no_layer": "No layer was built, since by r²SCAN+rVV10 the whole molecule leaves within a second even at 100 °C, and no reaction that was found would leave a lasting product within an hour at 1 kPa and up to 400 °C."}}, "precursor_on_a_full_layer": {"W(110)": {"not_searched": ["No attack on the inhibitor was searched, since none of the usual sorts suits it and this precursor."], "whole_molecule": {"held_by": "no bond or hydrogen bond, going by distances", "shortest_distances_Å": {"its H to an inhibitor's H": 2.23}, "height_of_its_Hf_above_the_undisturbed_layer's_highest_heavy_atom_Å": 3.7, "bader_charge_of_the_bound_molecule_e": 0.01, "binding_energy_eV": {"r²SCAN+rVV10": -0.74, "rev-vdW-DF2": -0.63, "optB88-vdW": -0.92, "spread": "0.29 eV (39%)"}, "vibrations": "estimated", "desorption": {"log10_prefactor_per_second_at_250_C": 18.8, "log10_rate_constant_per_second": {"r²SCAN+rVV10": [11.3, 12.7, "at once"], "rev-vdW-DF2": [12.6, "at once", "at once"], "optB88-vdW": [9.1, 11.0, 12.2], "spread": [3.5, null, null]}}}, "fastest_reaction_by_r²SCAN+rVV10_at_250_C": {"equation": "Hf(MeCp)₂Me(OMe) → C₁₄H₁₉HfO* + H*, by C–H scission", "doubts": ["Some of these results are doubtful; see the notes after them."], "sort": "scission of one of its C–H bonds", "lengths_at_its_top_Å": {"C–H, parting": 2.03}, "barrier_eV": {"r²SCAN+rVV10": 2.01, "rev-vdW-DF2": 2.06, "optB88-vdW": 2.08, "spread": "0.07 eV (3%)"}, "top_eV": {"r²SCAN+rVV10": 1.27, "rev-vdW-DF2": 1.43, "optB88-vdW": 1.16, "spread": "0.27 eV (21%)"}, "reaction_energy_eV": {"r²SCAN+rVV10": 0.28, "rev-vdW-DF2": 0.52, "optB88-vdW": 0.28, "spread": "0.24 eV (86%)"}, "vibrations": "estimated", "log10_prefactor_per_second_at_250_C": 10.2, "notes_on_the_results": {"doubts": ["By r²SCAN+rVV10 at 250 °C its H could return within a second, so its rate holds only if that H is carried off.", "Its product has a HfC₁₄H₁₉O with no bond to the face or the layer. Whether that would stay wasn't calculated."]}}, "log10_rate_of_the_fastest_reaction_per_site_per_second": {"r²SCAN+rVV10": [-18.5, -15.9, -14.1], "rev-vdW-DF2": [-20.4, -17.5, -15.4], "optB88-vdW": [-17.2, -14.9, -13.2], "spread": [3.2, 2.6, 2.2]}, "other_reactions": [{"equation": "Hf(MeCp)₂Me(OMe) → Hf(MeCp)₂(OMe)* + Me*", "doubts": ["Some of these results are doubtful; see the notes after them."], "r²SCAN+rVV10": {"reaction_energy_eV": 0.57}, "notes_on_the_results": {"doubts": ["Its product has a HfC₁₃H₁₇O with no bond to the face or the layer. Whether that would stay wasn't calculated."]}}]}}, "precursor_on_a_layer_with_one_molecule_missing": {"W(110)": {"not_searched": ["No attack on the inhibitor was searched, since none of the usual sorts suits it and this precursor."], "whole_molecule": {"held_by": "no bond or hydrogen bond, going by distances", "shortest_distances_Å": {"its H to an inhibitor's H": 2.17}, "height_of_its_Hf_above_the_undisturbed_layer's_highest_heavy_atom_Å": 2.8, "bader_charge_of_the_bound_molecule_e": -0.03, "binding_energy_eV": {"r²SCAN+rVV10": -0.97, "rev-vdW-DF2": -0.83, "optB88-vdW": -1.16, "spread": "0.33 eV (34%)"}, "vibrations": "estimated", "desorption": {"log10_prefactor_per_second_at_250_C": 18.8, "log10_rate_constant_per_second": {"r²SCAN+rVV10": [8.5, 10.5, 11.8], "rev-vdW-DF2": [10.2, 11.9, 13.0], "optB88-vdW": [6.3, 8.7, 10.3], "spread": [3.9, 3.2, 2.7]}}}, "fastest_reaction_by_r²SCAN+rVV10_at_250_C": {"equation": "Hf(MeCp)₂Me(OMe) → C₁₄H₁₉HfO* + H*, by C–H scission", "doubts": ["Some of these results are doubtful; see the notes after them."], "sort": "scission of one of its C–H bonds", "lengths_at_its_top_Å": {"C–H, parting": 1.64}, "barrier_eV": {"r²SCAN+rVV10": 1.11, "rev-vdW-DF2": 1.17, "optB88-vdW": 1.29, "spread": "0.18 eV (16%)"}, "top_eV": {"r²SCAN+rVV10": 0.14, "rev-vdW-DF2": 0.35, "optB88-vdW": 0.13, "spread": "0.22 eV (157%)"}, "reaction_energy_eV": {"r²SCAN+rVV10": -0.98, "rev-vdW-DF2": -0.64, "optB88-vdW": -0.79, "spread": "0.34 eV (35%)"}, "vibrations": "estimated", "log10_prefactor_per_second_at_250_C": 10.3, "notes_on_the_results": {"doubts": ["By r²SCAN+rVV10 at 250 °C its H could return within a second, so its rate holds only if that H is carried off.", "Its saddle wasn't followed down to the reactants and the products."]}}, "log10_rate_of_the_fastest_reaction_per_site_per_second": {"r²SCAN+rVV10": [-4.9, -4.9, -4.8], "rev-vdW-DF2": [-7.4, -6.9, -6.5], "optB88-vdW": [-4.8, -4.8, -4.7], "spread": [2.6, 2.1, 1.8]}}}, "comparison": {"about": "These are calculated steps on ideal slabs, and no forecast of whether or where a film grows, even where the methods agree. A rule that we built on such steps called 22 of 50 published cases of selective deposition rightly (44%), where always saying “no selectivity” gets 25. What follows comes from the same states as the rates above. The precursor's uptake is how often an empty site gains it for at least a second. Where the bound molecule stays that long, every collision is assumed to count, less any that a calculated saddle before that state turns back. Otherwise it's the collisions times the chance of its likeliest reaction that leaves its central atom there. It has a range where a product can fall back or carry that atom off, or where the whole molecule, if it ignored its neighbours, would fill most sites but leaves within a second, as the further step that uses that state up takes a second or no time. Where r²SCAN+rVV10 has a by-product leave within that second, its calculated exit is the further step, and gives no range. By our own criterion the inhibitor stays where a lone molecule takes the layer's form within 100 s at 100 Pa, and then can't return to the gas within a second. A form that loses an H to a metal, or an acidic one to a bare metallic nitride's N or a metal's adsorbed O (whose hop to the metal is assumed), stays instead unless it's over 0.2 eV uphill in free energy, with that H adsorbed or gone as H₂ at 0.1 Pa, and always where we lack the H's energy. The layer is then taken to be complete, unless heat removes one of its molecules, or takes one over the top of a scission on a metal (other than a β hydrogen's), within a second, which may only thin it, and the precursor then has no rate. Nor has it where a form that wouldn't last crosses such a top, or loses one of two fragments other than H, sooner than it returns to the gas. Otherwise, where no form stays the surface is taken to be clean, though a few molecules may still break there, and where only another form does, whose layer wasn't calculated, the precursor has no rate. A layer is full by our own cut-off on what a further molecule gains, and a missing molecule's site is as it was before the inhibitor came. Further bonds, cross-links and reactions of a molecule's leftover ligands are left out, and only a few sorts of loss were searched. A form that has given off a by-product is assumed not to return, though on a hydroxylated oxide it might, by taking a neighbouring OH's proton.", "the_inhibitor's_fate": {"W(110)": {"note": "These leave out its decomposition, which has no calculated rate.", "r²SCAN+rVV10": ["stays unless it decomposes", "stays unless it decomposes", "stays unless it decomposes"], "rev-vdW-DF2": ["stays unless it decomposes", "stays unless it decomposes", "stays unless it decomposes"], "optB88-vdW": ["stays unless it decomposes", "stays unless it decomposes", "stays unless it decomposes"]}, "Si₃N₄": {"r²SCAN+rVV10": ["reacts too slowly to stay", "reacts too slowly to stay", "reacts too slowly to stay"], "rev-vdW-DF2": ["reacts too slowly to stay", "reacts too slowly to stay", "reacts too slowly to stay"], "optB88-vdW": ["reacts too slowly to stay", "reacts too slowly to stay", "reacts too slowly to stay"], "HSE06-D3(BJ)": ["reacts too slowly to stay", "reacts too slowly to stay", "reacts too slowly to stay"], "ωB97M-V": ["reacts too slowly to stay", "reacts too slowly to stay", "reacts too slowly to stay"]}}, "log10_of_the_precursor's_uptake_on_W(110)_over_that_on_Si₃N₄": {"without the inhibitor": {"r²SCAN+rVV10": [8.5, 8.6, 8.6], "rev-vdW-DF2": [10.3, 10.1, 9.9], "optB88-vdW": [6.7, 7.1, 7.4], "spread": [3.6, 3.0, 2.5]}}, "at_250_C": {"the inhibitor": "By r²SCAN+rVV10, on W(110) the inhibitor stays unless it decomposes, and on Si₃N₄ it reacts too slowly to stay. On W(110) no rate is given for the layer's loss by heat.", "without the inhibitor": "By r²SCAN+rVV10, on W(110) the precursor binds by 3.1 eV and stays, and is assumed to be taken up at every collision, which is an upper limit, as any barrier on its way in is left out. On W(110) its bound state already has a bond far longer than in the gas, and so is partly reacted. On Si₃N₄ the precursor is taken up by reacting (N–H* + Hf(MeCp)₂Me(OMe) → N–Hf(MeCp)₂Me* + MeOH), at about 10^-5 s⁻¹. Its calculated uptake is at least tenfold faster on W(110) by all 3 methods."}}, "run_times": {"about": "Measured hours of all the calculations that this pair draws on, most of which other records share. A card is a GPU.", "programs": ["dft", "dft", "PET-MAD-S 1.6.0", "simple-dftd3 1.7"], "r²SCAN+rVV10": {"core_hours": 1394.07, "card_hours": 0.62}, "rev-vdW-DF2": {"core_hours": 155.85}, "optB88-vdW": {"core_hours": 161.67}, "HSE06-D3(BJ)": {"core_hours": 1.08, "card_hours": 0.09}, "ωB97M-V": {"core_hours": 1.84, "card_hours": 0.17}, "searches, and other runs": {"core_hours": 358.18, "card_hours": 0.22}}}